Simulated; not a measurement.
{"formula": "CoSc2SnO6", "space_group": "R3", "property": "magnetic ordering temperature, exchange couplings and magnons", "method": {"name": "r²SCAN+U (U = 2.3 eV on Co) fit to collinear orders' energies, with a classical Monte Carlo", "program": "The DFT code and UppASD 6.0.2", "known_error": "On oxides and fluorides with a U it was mostly too low, and came within a quarter of the measured ordering temperature for 7 of 9 in our first test but only 1 of 11 in a second, where it gave 0.1 to 2 times the measured one, and it was far too high for a ferromagnetic iodide."}, "notes": ["The couplings are from the energies of collinear orders, with the relaxed crystal held. 18 runs were made, in cells of up to 40 atoms. The k-meshes have 24 to 49 points.", "The magnons are from linear spin-wave theory without anisotropy.", "The Curie–Weiss temperature is much rougher than an ordering temperature, and can have the wrong sign where couplings compete.", "A coupling's neighbours are the number of such pairs that an atom of its first site has, on average.", "With the same couplings, quantum spins S would have mean-field and Curie–Weiss temperatures (S + 1)/S times as large as these classical ones.", "With a U the couplings and magnons may still be too strong. Classical spins order too low, which can hide that in the temperature.", "The values leave out spin–orbit coupling.", "The remaining notes are on the crystal's structure and ground state.", "In our tests on oxides, the gap in r²SCAN with a U missed measured ones by 0.5 eV on average, and was about as often too wide as too narrow.", "r²SCAN+U can choose the wrong magnetic order, or give one to a crystal that really has none."], "structure": {"cell": {"a": 5.306, "c": 14.249}, "sites": [["Co", "3a", 0, 0, 0], ["Sc", "3a", 0, 0, 0.2145], ["Sc", "3a", 0, 0, 0.7143], ["Sn", "3a", 0, 0, 0.5064], ["O", "9b", 0.0072, 0.3091, 0.1094], ["O", "9b", 0.0387, 0.6692, 0.274]], "relaxed_in": "r²SCAN+U (U = 2.3 eV on Co)", "starting_structure": "a calculated one from the Alexandria database"}, "values": {"neel_temperature_K": 3.9, "mean_field_temperature_K": 5.0, "curie_weiss_temperature_K": -0.71, "model_keeps_the_order": true, "magnon_bandwidth_meV": 1.1, "fastest_magnon_speed_km_per_s": 0.35, "slowest_magnon_speed_km_per_s": 0.28, "mean_spins_with_what_they_induce_μB": {"Co": 3.0}, "chief_couplings": [{"pair": "Co–Co", "distance_Å": 5.31, "neighbours": 6, "spins": "parallel", "J_meV": 0.1}, {"pair": "Co–Co", "distance_Å": 5.65, "neighbours": 6, "spins": "opposed", "J_meV": -0.13}, {"pair": "Co–Co", "distance_Å": 7.75, "neighbours": 6, "spins": "opposed", "J_meV": 0.0}, {"pair": "Co–Co", "distance_Å": 9.19, "neighbours": 6, "spins": "parallel", "J_meV": 0.0}]}, "ground_state": {"method": "r²SCAN+U", "program": "dft", "energy_above_hull_meV_per_atom": 44, "magnetic_order": "antiferromagnetic"}, "notes_on_the_results": {"notes": ["They are fitted to E = −Σ J e·e over pairs of unit vectors, so a positive J favours parallel spins. There are 6 couplings, out to 9.4 Å, which take in those of longer bonds. Of the couplings, 2 are too small to tell from none, and taken as none. The fit misses the energies by 0.00 meV per spin, where those energies span 0.88 meV per spin.", "All of one atom's couplings add up to: Co +1.29 meV. In such a sum each counts as positive where it favours this order. In the model, parallel spins lie 0.74 meV per spin above this order, with the structure held.", "In the model this order is stable against every small turn, so no spiral, canting or other order lies lower."]}, "run_times": {"this_property": ["r²SCAN+U single point, 2 runs (20 atoms, 49 k-points, spin-polarised): 20 to 23 s each on 4 vCPUs (AMD EPYC).", "r²SCAN+U single point, 16 runs (spin-polarised): from 14 s (20 atoms, 48 k-points) to 43 s (40 atoms, 24 k-points) on 16 vCPUs (AMD EPYC), summing to 7.3 min.", "UppASD, classical Heisenberg Monte Carlo temperature scan with the model's ground state and spin waves (2 spins and 24 couplings per cell, supercells of some thousands of spins): 25 s on 16 vCPUs (AMD EPYC).", "Together these used 2.1 vCPU-hours."]}}